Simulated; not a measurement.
{"formula": "AcIrH4", "space_group": "C2/c", "property": "refractive index and optical absorption", "method": {"name": "r²SCAN by independent particles, moved to HSE06's gap, without excitons, local fields, phonons or spin–orbit coupling", "program": "dft", "known_error": "In our tests on 54 crystals with direct gaps over 1.2 eV, it missed the refractive index measured below the gap by 3% on average, while Abbe numbers were about a quarter too high, and absorption near the edge was often only half the measured."}, "notes": ["If p, d or f levels of Ir form a band edge, spin–orbit coupling mixes them, which can shrink the spread between polarisations.", "The onsets share the error of HSE06's gap. In our tests on nine compounds of Pd, Pt or Ir without moments, none an oxide, fluoride or chloride, HSE06 missed the measured gap by 0.3 eV on average, either way.", "Coordinates of k are in the reciprocal axes of the conventional cell.", "The remaining notes are on the crystal's structure and ground state.", "The gap in r²SCAN is typically 20 to 30% too narrow, by our tests.", "With spin–orbit coupling a gap in r²SCAN is usually too narrow, so it needn't be nearer the real one than the gap without."], "caution": "Some of these results are doubtful; see the notes after them.", "values": {"refractive_index_at_long_wavelengths": 2.76, "electronic_permittivity": 7.63, "refractive_index_at_589_nm": 3.18, "refractive_index_at_589_nm_by_polarisation": {"at 37° from a": 2.85, "along b": 2.96, "at 21° from c": 3.67}, "birefringence_at_long_wavelengths": 0.4, "birefringence_at_589_nm": 0.825, "abbe_number": null, "onset_of_direct_absorption_at_1_per_μm_eV": 2.28, "onset_above_band_gap_eV": 0.04, "onset_of_direct_absorption_at_10_per_μm_eV": 2.59, "direct_absorption_at_589_nm_per_μm": 0, "efficiency_of_an_ideal_solar_cell_0.5_μm_thick_by_direct_absorption_percent": 16.3}, "structure": {"cell": {"a": 8.141, "b": 4.813, "c": 7.707, "beta": 105.17}, "sites": [["Ac", "4e", 0, 0.2187, 0.25], ["Ir", "4c", 0.25, 0.25, 0], ["H", "8f", 0.0416, 0.2889, 0.912], ["H", "8f", 0.2058, 0.0546, 0.5803]], "relaxed_in": "r²SCAN", "starting_structure": "a calculated one from the Open Quantum Materials Database"}, "ground_state": {"method": "r²SCAN", "program": "dft", "energy_above_hull_meV_per_atom": 0, "magnetic_order": "none"}, "notes_on_the_results": {"notes": ["Every transition is moved up by 0.46 eV, which makes the least direct gap 2.28 eV, as in HSE06. The band gap in HSE06 is 2.24 eV, and without phonons nothing is absorbed between the two.", "The transition across r²SCAN's least direct gap, at a point near k = (0, 0.32, 0), is allowed: its Kane energy 2|p|²/m is 2.50 eV, as a mean over polarisations.", "Some polarisation reaches 1 per μm at 2.28 eV, and at 2.61 eV all of them do, a spread of 0.34 eV. The first polarisation lies at 21° from c and the last at 34° from a, 88° apart.", "Up to 9 eV, the mean ε₂, smoothed by 0.1 eV, has peaks of 10 at 3.4 eV and 7.0 at 7.4 eV.", "The mean index rises by 0.5328 from 656 to 486 nm, for an Abbe number of 4.1, which doesn't count, since the crystal absorbs at or near those wavelengths.", "Sunlight (AM1.5G) offers 9.9 mA/cm² above the band gap of 2.24 eV, of which a film 500 nm thick on a mirror, with no reflection at its front, absorbs 9.2. With only the radiative loss of a perfect absorber with that gap, a film's efficiency would be 16.3%.", "Spin–orbit coupling, which is left out, narrows the least direct gap by 0.31 eV, and may move the onsets by as much. The absorption at 589 nm could then be much stronger. A solar cell's efficiency could be far from this one."]}, "run_times": {"this_property": ["HSE06 single point with band energies (12 atoms, 64 k-points, bands at 7 k-points): 19 s on 16 vCPUs (Intel Xeon).", "r²SCAN single point with independent-particle optics, 2 runs (12 atoms, 108 k-points): 26 s (1 k-point for the optics, 52 empty bands) and 7.3 min (68 empty bands, k·p interpolation between the k-points) on 4 vCPUs (Intel Xeon).", "Together these used 36 vCPU-minutes."]}}